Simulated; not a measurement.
{"formula": "MgZnTe2", "space_group": "P-4m2", "property": "Seebeck coefficient against doping and temperature", "of": {"carriers": "holes"}, "method": {"name": "Boltzmann equation at a constant relaxation time, on HSE06's bands with spin–orbit coupling, as our own script fitted them to its levels and r²SCAN's", "program": "The DFT code and BoltzTraP2 26.3.1", "known_error": "In our only tests with gaps over 1 eV in r²SCAN, on three oxides and TiCoSb, whose gaps reach 2.2 eV, it fell short of all 14 measured coefficients, typically by a third."}, "notes": ["BoltzTraP2 interpolated the bands from 158 k-points that symmetry leaves distinct, and misses further points near the edges by about 1 meV.", "Each mass is that of one parabolic band with as many holes and the same conductivity or Seebeck coefficient.", "The values without an axis are for grains of all orientations side by side.", "While one sign of carrier conducts, the coefficient depends on how the relaxation time changes with energy, and not on its length. The second set of values has scattering in proportion to the density of states, which in doped crystals missed measurements by more, nearly always falling short, and sometimes had the wrong sign.", "The highest power factor is sought among the dopings of 10¹⁷ to 10²¹ per cm³ that give the coefficient the carriers' own sign, and leave the Fermi level within 0.5 eV of the gap.", "Doping only moves the Fermi level in the static crystal's bands, which is crude at 10²¹ per cm³. Phonon drag and polarons are left out, and whether the crystal can be so doped or so heated isn't calculated.", "The remaining notes are on the crystal's structure and ground state.", "The gap in r²SCAN+rVV10 is typically 20 to 30% too narrow, by our tests.", "With spin–orbit coupling a gap in r²SCAN+rVV10 is usually too narrow, so it needn't be nearer the real one than the gap without."], "caution": "The crystal's structure or ground state is in some doubt; see the notes after the results.", "values": {"net_doping_per_cm3": [1e+18, 1e+19, 1e+20, 1e+21], "seebeck_coefficient_microvolt_per_K": {"300 K": [495, 301, 130, 37], "600 K": [594, 396, 208, 73], "900 K": [652, 455, 262, 106]}, "seebeck_coefficient_with_scattering_by_density_of_states_microvolt_per_K": {"300 K": [414, 229, 87, 13], "600 K": [527, 331, 152, 31], "900 K": [585, 388, 199, 52]}, "seebeck_coefficient_by_axis_microvolt_per_K": {"a": {"300 K": [493, 300, 130, 37], "600 K": [594, 396, 209, 74], "900 K": [653, 455, 263, 108]}, "c": {"300 K": [498, 303, 129, 36], "600 K": [593, 396, 207, 72], "900 K": [651, 453, 260, 102]}}, "conductivity_over_relaxation_time_1e18_per_ohm_m_s": {"300 K": [0.042, 0.41, 4.0, 34], "600 K": [0.039, 0.39, 3.9, 33], "900 K": [0.037, 0.37, 3.6, 32]}, "conductivity_over_relaxation_time_by_axis_1e18_per_ohm_m_s": {"a": {"300 K": [0.043, 0.42, 4.1, 34], "600 K": [0.04, 0.4, 3.9, 34], "900 K": [0.038, 0.38, 3.7, 33]}, "c": {"300 K": [0.04, 0.4, 3.9, 32], "600 K": [0.038, 0.38, 3.7, 31], "900 K": [0.036, 0.36, 3.5, 30]}}, "fermi_level_below_the_valence_band_top_eV": {"300 K": [-0.07, -0.01, 0.08, 0.31], "600 K": [-0.22, -0.1, 0.04, 0.3], "900 K": [-0.38, -0.2, -0.01, 0.28]}, "conductivity_mass_in_electron_masses": {"300 K": [0.68, 0.68, 0.7, 0.84], "600 K": [0.72, 0.72, 0.73, 0.85], "900 K": [0.76, 0.76, 0.77, 0.88]}, "seebeck_mass_in_electron_masses": {"300 K": [1.0, 1.0, 1.1, 1.2], "600 K": [1.1, 1.1, 1.1, 1.3], "900 K": [1.1, 1.1, 1.2, 1.3]}, "highest_power_factor_over_relaxation_time_1e10_W_per_m_K2_s": {"300 K": 6.8, "600 K": 19, "900 K": 36}, "doping_at_that_power_factor_per_cm3": {"300 K": 1e+20, "600 K": 3e+20, "900 K": 7e+20}, "seebeck_coefficient_at_that_power_factor_microvolt_per_K": {"300 K": 127, "600 K": 127, "900 K": 122}, "gap_of_these_bands_eV": 2.25}, "structure": {"cell": {"a": 4.409, "c": 6.319}, "sites": [["Mg", "1a", 0, 0, 0], ["Zn", "1c", 0.5, 0.5, 0.5], ["Te", "2g", 0, 0.5, 0.2651]], "relaxed_in": "r²SCAN+rVV10", "starting_structure": "a calculated one, made by putting other elements into a structure from the Materials Project or the Crystallography Open Database and relaxing it with the learned potential PET-OMat"}, "ground_state": {"method": "r²SCAN+rVV10", "program": "dft", "energy_above_hull_meV_per_atom": 21, "magnetic_order": "none"}, "notes_on_the_results": {"notes": ["The bands are r²SCAN's, corrected by a fit to HSE06's own levels at 49 k-points. Near the edges the fit misses a point that is left out of it by about 1 meV, on average.", "The bands have a gap of 2.25 eV, against a gap of 1.89 eV in r²SCAN with spin–orbit coupling.", "Within 0.3 eV of their top, the valence bands have maxima at Γ (one valley) and at Γ (one valley, 0.02 eV lower).", "The remaining notes are on the crystal's structure and ground state.", "Another structure of this formula, one from Alexandria in space group I-42d, lies 6 meV per atom below the crystal."]}, "run_times": {"this_property": ["r²SCAN single point, 2 runs (4 atoms): 5 s (72 k-points) and 7 s (294 k-points) on 4 vCPUs (AMD EPYC).", "r²SCAN single point with band energies, 2 runs (4 atoms, 72 k-points): 5 s (bands at 10 k-points) and 9 s (bands at 63 k-points) on 4 vCPUs (AMD EPYC).", "r²SCAN+SOC single point with band energies, 4 runs (4 atoms, 72 k-points): from 10 s (bands at 8 k-points) to 27 s (bands at 56 k-points) on 4 vCPUs (AMD EPYC), summing to 68 s.", "r²SCAN+SOC single point with band energies (4 atoms, 72 k-points, bands at 90 k-points): 14 s on 16 vCPUs (AMD EPYC).", "Gaussian-process model of a hybrid's correction to the bands, 3 runs: 1 s each on 4 vCPUs (AMD EPYC), summing to 3 s.", "HSE06+SOC single point with band energies, 2 runs (4 atoms, 75 k-points, light settings): 36 s (bands at 16 k-points) and 52 s (bands at 21 k-points) on 16 vCPUs (AMD EPYC).", "BoltzTraP2, band interpolation and Boltzmann transport (4 atoms, 12 bands, 158 irreducible k-points): 12 s on 4 vCPUs (AMD EPYC).", "BoltzTraP2, band interpolation and search for valleys (4 atoms, 12 bands, 158 irreducible k-points): 10 s on 4 vCPUs (AMD EPYC).", "Together these used 35 vCPU-minutes."]}}